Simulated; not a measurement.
{"formula": "MgCdS2", "space_group": "P-4m2", "property": "surface energy and band edges", "of": {"face": "(1 1 2)", "termination": "MgCdS2, with MgCdS2 at 2.04 Å beneath it as cut"}, "method": {"name": "r²SCAN on a slab, with HSE06 for the band edges that are marked so", "program": "dft", "known_error": "In our tests on ten faces, ionisation energies were on average 0.4 eV off in HSE06 and 0.8 in r²SCAN, and up to 1.1 and 1.7 too low (MgO), and seven faces' affinities 0.3 and 0.4 eV off on average, and up to 0.9 and 1.2; the surface energy is untested."}, "notes": ["The cut breaks 4.2 Cd–S (2.54 Å) and 4.2 Mg–S (2.45 Å) bonds per nm², for the two new faces together.", "The slab is bare and stoichiometric. A learned potential (PET-OMat) chose its cut and starting positions, from which r²SCAN relaxed it, with its middle held. A reconstruction may have been missed.", "The remaining notes are on the crystal's structure and ground state.", "The gap in r²SCAN is typically 20 to 30% too narrow, by our tests."], "caution": "The crystal's structure or ground state is in some doubt; see the notes after the results.", "structure": {"cell": {"a": 4.087, "c": 5.743}, "sites": [["Mg", "1a", 0, 0, 0], ["Cd", "1c", 0.5, 0.5, 0.5], ["S", "2g", 0, 0.5, 0.2367]], "relaxed_in": "r²SCAN", "starting_structure": "a calculated one from the Alexandria database", "slab": {"atoms": 40, "thickness_A": 20.4, "surface_cell": {"a": 5.78, "b": 8.15, "gamma": 90.0}}}, "values": {"surface_energy_J_per_m2": 0.57, "ionisation_energy_eV": 6.54, "electron_affinity_eV": 3.91, "ionisation_energy_hse06_eV": 6.92, "electron_affinity_hse06_eV": 3.77, "gap_at_face_eV": 2.63, "tensile_surface_stress_averaged_over_directions_N_per_m": 0.0, "outer_atoms_move_out_from_slab_middle_A": {"S": 0.11, "Cd": -0.42, "Mg": -0.39}}, "ground_state": {"method": "r²SCAN", "program": "dft", "energy_above_hull_meV_per_atom": 17, "magnetic_order": "none"}, "notes_on_the_results": {"notes": ["The remaining notes are on the crystal's structure and ground state.", "Learned potentials relaxed some other structures of this formula and put them higher, and DFT didn't calculate them, so one may still be lower."]}, "run_times": {"this_property": ["The learned potential PET-OMat, first guess at the structure, which DFT may not use (4 atoms): 9 s on 4 vCPUs (AMD EPYC).", "The learned potential PET-OMat, screening and relaxations of candidate slabs, 3 runs (at most 128 atoms): from 23 s (1 face) to 2.1 min (12 faces) on 16 vCPUs, summing to 3.1 min.", "r²SCAN single point, 12 runs: from 7 s (4 atoms, 120 k-points) to 51 s (28 atoms, 12 k-points, cell with vacuum) on 4 vCPUs (AMD EPYC), summing to 5.2 min.", "r²SCAN single point (40 atoms, 12 k-points, cell with vacuum): 30 s on 16 vCPUs (AMD EPYC).", "r²SCAN relaxation in a fixed cell, 6 runs (cell with vacuum): from 10 s (16 atoms, 12 k-points, 4 steps) to 25 s (40 atoms, 6 k-points, 5 steps) on 16 vCPUs (AMD EPYC), summing to 95 s.", "r²SCAN single point with band energies, 3 runs (cell with vacuum): from 30 s (24 atoms, 20 k-points, bands at 33 k-points) to 78 s (40 atoms, 12 k-points, bands at 22 k-points) on 16 vCPUs (AMD EPYC), summing to 2.3 min.", "r²SCAN single point with band energies, 2 runs (4 atoms, bands at 1 k-point): 6 s (108 k-points) and 6 s (72 k-points) on 4 vCPUs (AMD EPYC).", "HSE06 single point with band energies (4 atoms, 108 k-points, bands at 1 k-point): 14 s on 16 vCPUs (AMD EPYC).", "HSE06 single point, 3 runs (cell with vacuum): from 94 s (16 atoms, 9 k-points) to 6.5 min (28 atoms, 6 k-points) on 16 vCPUs (AMD EPYC), summing to 12 min.", "Together these used 5.6 vCPU-hours.", "These runs were for 3 cuts of its faces together."]}}